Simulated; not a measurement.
{"formula": "RbAg2VCl8", "space_group": "P-1", "property": "orbital make-up of the electronic states", "method": {"name": "r²SCAN+rVV10, with Löwdin's projections of the states", "program": "our DFT code", "known_error": "In our tests on 61 crystals, our DFT code and VASP agreed within 0.05 eV on a centre and 1 point on a share nine times in ten, but another choice of orbitals often changes a share by 10 to 60% of itself, and typically moves a centre by 0.1 eV, or by 0.3 for an early metal's d and 0.7 for a metal's p."}, "notes": ["Our DFT code projects the states on free atoms' orbitals, made orthogonal by Löwdin's method, and our own script averages over energy, so counts and shares are approximate.", "A shell's centre is the mean energy of the middle 80% of its filled states, over all its element's atoms, and its marks are the means around their 10% and 90% points. Its count includes its share of the bonds, so a formally empty shell has one too.", "Energies are from the valence-band top, and states are counted down to −12 eV, or −17 for Rb 4p, V 3d and Cl 3p. A shell may have gaps between its marks, so its centre is a mean and needn't be a level. Weight in a distant band can pull a mark far out, and the centre too.", "The shares of the highest filled and the lowest empty state are means over any states that are degenerate with them. Those within 0.3 eV can differ, since a flatter band nearby can outweigh that state.", "The rest of the states lies in shells that aren't named, such as most elements' outer s, or in no orbital, as between the atoms. Most metals' empty p shells aren't projected on, so their neighbours' counts and shares take in part of that weight.", "These states are calculated without spin–orbit coupling, which would split Rb 4p.", "The remaining notes are on the crystal's structure and ground state.", "Without a U, the gap in r²SCAN+rVV10 of a compound with moments on an open d shell can be several times too narrow.", "r²SCAN+rVV10 can choose the wrong magnetic order, or give one to a crystal that really has none."], "caution": "The crystal's structure or ground state is in some doubt; see the notes after the results.", "values": {"filled_shells": {"Rb 4p": {"electrons_per_atom": 6.0, "centre_eV": -9.43, "lower_mark_eV": -9.5, "upper_mark_eV": -9.4}, "Ag 4d": {"electrons_per_atom": 9.7, "centre_eV": -2.47, "lower_mark_eV": -4.0, "upper_mark_eV": -0.9}, "V 3d": {"electrons_per_atom": 3.4, "centre_eV": -3.07, "lower_mark_eV": null, "upper_mark_eV": -0.4}, "Cl 3p": {"electrons_per_atom": 5.4, "centre_eV": -2.7, "lower_mark_eV": -4.4, "upper_mark_eV": -1.0}}, "shares_within_0.3_eV_of_the_valence_band_top_percent": {"Cl 3p": 55, "Ag 4d": 31, "V 3d": 12, "the rest": 2}, "shares_within_0.3_eV_of_the_conduction_band_bottom_percent": {"Cl 3p": 60, "Ag 4d": 28, "V 3d": 10, "the rest": 2}, "shares_of_the_highest_filled_state_percent": {"Cl 3p": 62, "Ag 4d": 32, "V 3d": 3, "the rest": 2}, "shares_of_the_lowest_empty_state_percent": {"Cl 3p": 59, "Ag 4d": 29, "V 3d": 9, "the rest": 3}}, "structure": {"cell": {"a": 6.351, "b": 6.135, "c": 7.743, "alpha": 76.53, "beta": 86.04, "gamma": 87.57}, "sites": [["Rb", "1a", 0, 0, 0], ["Ag", "2i", 0.4672, 0.509, 0.7639], ["V", "1g", 0, 0.5, 0.5], ["Cl", "2i", 0.0147, 0.5558, 0.7857], ["Cl", "2i", 0.1746, 0.8178, 0.3934], ["Cl", "2i", 0.3229, 0.2905, 0.5372], ["Cl", "2i", 0.493, 0.2119, 0.0561]], "relaxed_in": "r²SCAN+rVV10", "starting_structure": "a calculated one from the Alexandria database"}, "ground_state": {"method": "r²SCAN+rVV10", "program": "our DFT code", "energy_above_hull_meV_per_atom": 50, "magnetic_order": "antiferromagnetic"}, "notes_on_the_results": {"notes": ["Part of V 3d lies far down, among the s bands, which pull its lower mark down to −6.7 eV, so that isn't given as a value.", "The highest energy at which Rb 4p holds most of the states is −9.36 eV, and the next band begins 4.25 eV above that.", "The remaining notes are on the crystal's structure and ground state.", "The crystal's relaxation moved far from the starting structure."]}, "run_times": {"this_property": ["Our DFT code, r²SCAN+rVV10 single point with density of states (24 atoms, 4×4×4 k-mesh, 392-point k-mesh for the density of states, spin-polarised): 25 min on 16 vCPUs (Intel Xeon)."]}}